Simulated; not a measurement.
{"material": "amorphous Ge₃₁Si₁₁Sb₁₀S₄₈", "family": "chalcogenide glasses", "design": {"Ge": 31, "As": 0, "Sb": 10, "Si": 11, "Ga": 0, "chalcogens": {"S": 100}}, "nominal_atomic_percent": {"Ge": 31, "Si": 11, "Sb": 10, "S": 48.0}, "method": "A learned potential (a NEP fitted to r²SCAN-D3) cooled 16 melts of about 400 atoms from 1400 K at 0.5 K/ps in LAMMPS. The melts were cooled under 0.1 GPa, which was then released. The densities and neighbours are the potential's, at 300 K, over the 16 that stayed amorphous. The mean coordination counts an atom's neighbours, which lie within 1.18 times the sum of the covalent radii. The neighbours are counted in the same way. The rest are means over small cells, which the potential quenched faster. r²SCAN-D3 in the DFT code relaxed the atoms without spin, in a cell whose volume the potential had set, and HSE06 was run on the result. A gap lies between a cell's highest filled and lowest empty levels at Γ. The gap without tail states leaves about four orbitals per hundred atoms out of each band. The formation energy is from the elements' crystals, with no correction. The quench is many orders of magnitude faster than any real melt's, and the glass has no hydrogen or pores, so a deposited film may be denser or lighter. This composition may crystallise or unmix when it is really melted. In tests r²SCAN-D3 lowered the potential's resting cells by 20 to 75 meV/atom, so the potential's structures are approximate.", "check_against_measurements": {"summary": "This method's density was compared with 44 bulk chalcogenide glasses. It was 5% low on average and 12% low at worst, and a change between any two was off by 4.4% (root mean square). Between like glasses of one series it did no better than keeping the volume of an atom constant. The error follows the composition, for a reason that is unchecked. Ge–As–Se glasses with at most 25% Ge and at least 60% Se were 6 to 10% too light and GeS₂ 12%, while selenides with 33 to 40% Ge were within 2%, glasses with Ga within about 3%, and tellurides 0 to 5% too light. The number density is the same quantity over the known mean mass, so it has the same errors. No deposited film was compared, and nor was any gap, formation energy or coordination number.", "properties": {"density": {"bar": "met", "least_change_taken_as_resolved": "13%"}, "number density": {"bar": "met", "least_change_taken_as_resolved": "13%"}}}, "density_g_per_cm3": {"mean": 3.302, "standard_error": 0.008}, "atoms_per_nm3": {"mean": 37.397, "standard_error": 0.089}, "mean_coordination": {"mean": 2.941, "standard_error": 0.005}, "formation_energy_ev_per_atom": {"mean": -0.265, "standard_error": 0.002}, "r2scan_gap_ev": {"mean": 0.807, "standard_error": 0.073}, "r2scan_gap_without_tail_states_ev": {"mean": 1.75, "standard_error": 0.057}, "hse06_gap_ev": {"mean": 1.131, "standard_error": 0.086}, "hse06_gap_without_tail_states_ev": {"mean": 2.16, "standard_error": 0.061}, "each_glass_density_g_per_cm3": [3.317, 3.348, 3.273, 3.279, 3.32, 3.329, 3.296, 3.28, 3.301, 3.232, 3.332, 3.34, 3.278, 3.31, 3.27, 3.325], "neighbours": {"Ge": {"Ge": {"number": 1.453, "distance_angstrom": 2.519}, "Sb": {"number": 0.542, "distance_angstrom": 2.725}, "Si": {"number": 0.003, "distance_angstrom": 2.489}, "S": {"number": 1.705, "distance_angstrom": 2.336}}, "Sb": {"Ge": {"number": 1.681, "distance_angstrom": 2.725}, "Sb": {"number": 1.034, "distance_angstrom": 2.938}, "Si": {"number": 0.003, "distance_angstrom": 2.788}, "S": {"number": 0.544, "distance_angstrom": 2.515}}, "Si": {"Ge": {"number": 0.009, "distance_angstrom": 2.489}, "Sb": {"number": 0.003, "distance_angstrom": 2.788}, "Si": {"number": 0.04, "distance_angstrom": 2.6}, "S": {"number": 3.991, "distance_angstrom": 2.133}}, "S": {"Ge": {"number": 1.101, "distance_angstrom": 2.336}, "Sb": {"number": 0.113, "distance_angstrom": 2.515}, "Si": {"number": 0.915, "distance_angstrom": 2.133}}}, "small_cells": {"asked": 6, "relaxed": 6, "with_hse06": 6, "whose_relaxation_ended_early": 0, "with_crystalline_order": 0}, "run_times": ["a learned potential's quench at 0.5 K/ps in LAMMPS, 4 melts to a run, 4 runs (400 atoms): 6,923 to 10,221 s each on 4 vCPUs (AMD EPYC).", "a learned potential's quench of 6 small cells in LAMMPS (81 atoms): 407 s on 4 vCPUs (AMD EPYC).", "r²SCAN-D3 relaxation, 6 runs (80 to 81 atoms): 52 to 307 s each on 16 vCPUs (AMD EPYC, Intel Xeon).", "r²SCAN-D3 single point, 6 runs (80 to 81 atoms): 10 to 23 s each on 16 vCPUs (Intel Xeon).", "HSE06 single point, 6 runs (80 to 81 atoms): 16 to 53 s each on 16 vCPUs (AMD EPYC, Intel Xeon)."]}